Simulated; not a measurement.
{"formula": "Cr2CoRu", "space_group": "Immm", "property": "altermagnetism and spin splitting", "method": {"name": "r²SCAN", "program": "dft", "known_error": "Its classing of a given order agreed with a second analysis for all 137 antiferromagnets in our tests, so it is as sure as the calculated order and structure."}, "notes": ["These values belong to the calculated collinear order, which may well not be the real one, and another order would have others.", "In the calculated order, spins are opposed in all of the Cr–Cr pairs at 2.54 Å and in none of the Co–Cr pairs at 2.59 Å. The real crystal's pattern can be another.", "The remaining notes are on the crystal's structure and ground state.", "r²SCAN puts the magnetic metals Cr, Fe and Co too low in energy beside many of their compounds, so one that has been made can seem unstable, most of all where that element is among its competing phases.", "r²SCAN can give a metal moments that are too large, or that the real one lacks, and can choose the wrong order.", "r²SCAN's large moments on Cr made several metals' volumes over 5% too large in our tests."], "caution": "The crystal's structure or ground state is in some doubt; see the notes after the results.", "values": {"is_altermagnet": false, "largest_spin_moment_within_a_sphere_μB": 2.58}, "structure": {"cell": {"a": 2.983, "b": 4.104, "c": 8.394}, "sites": [["Cr", "4i", 0, 0, 0.2521], ["Co", "2b", 0, 0.5, 0.5], ["Ru", "2d", 0.5, 0, 0.5]], "relaxed_in": "r²SCAN", "starting_structure": "a calculated one from the Alexandria database"}, "ground_state": {"method": "r²SCAN", "program": "dft", "energy_above_hull_meV_per_atom": 126, "magnetic_order": "antiferromagnetic"}, "notes_on_the_results": {"notes": ["It isn't an altermagnet, since a translation takes one spin's atoms to the other's, which makes the two spins' bands the same at every k-point. None of the orders that were searched is one.", "The remaining notes are on the crystal's structure and ground state.", "The crystal's relaxation began in space group I4/mmm with 4 atoms in the primitive cell, and didn't keep that symmetry.", "The ground state leaves out spin–orbit coupling, which is strong on Ru, and can change or remove the moments, and with them the order and any gap."]}}